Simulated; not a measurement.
{"property": "adsorption energy beyond DFT", "adsorbate": "SiCl4", "adsorbate_name": "silicon tetrachloride", "adsorbate_formula": "Cl4Si", "surface": "α-cristobalite SiO₂(101) with 4.9 single silanols per nm²", "series": ["Adsorption of the chlorosilanes on α-cristobalite SiO₂(101) with 4.9 single silanols per nm², changing the number of Cl", "Adsorption of the methylchlorosilanes on α-cristobalite SiO₂(101) with 4.9 single silanols per nm², changing the number of Cl", "Adsorption of SiClx on α-cristobalite SiO₂(101) with 4.9 single silanols per nm², changing the number of Cl", "Adsorption of the compounds SiX4 on α-cristobalite SiO₂(101) with 4.9 single silanols per nm², changing the ligands", "Adsorption of the compounds MCl4 on α-cristobalite SiO₂(101) with 4.9 single silanols per nm², changing the central atom M", "Adsorption of SiCl4 on hydroxylated crystalline oxides, changing the oxide", "Adsorption of SiCl4 on hydroxylated SiO₂, changing its form and face", "Adsorption of SiCl4 on the metals, nitrides and oxides that meet in selective deposition, changing the surface", "Adsorption of SiCl4 on α-cristobalite SiO₂(101), changing how the surface is ended"], "definition": "The energy of the slab with one adsorbate, less those of the relaxed clean slab and the free adsorbate, so that a negative one means binding. It has no zero-point, thermal or spin–orbit term.", "slab": "The slab was cut from the bulk crystal, with two sheets of tetrahedra. Its lowest layers are held at the bulk's places, and their cut bonds are capped with H. Its top was annealed with the learned potential PET-MAD-S 1.6, and r²SCAN+rVV10 then chose among several forms. Its cell has 64 O, 32 Si and 16 H, and one adsorbate on one side, which is 0.61 per nm².", "structures": "A value beyond DFT is from single points on r²SCAN+rVV10's lattice and structures, and not at its own minimum. The structure with the adsorbate is the lowest found in which it stays whole, from poses that learned potentials proposed. No atom of it is within bonding distance of the surface, and it has no ordinary hydrogen bond.", "methods": {"RPA": "Exact exchange and the RPA's correlation on PBEsol's orbitals, with PAW, cutoffs of 570 eV for the orbitals and 200 eV for the response, and the DFT code's own corrections for that cutoff and for the mesh. It takes the whole slab, without spin, in a cell 22 Å high, with the Γ point, and the free adsorbate in a box. rSE adds renormalised single excitations.", "CCSD(T)-corrected": "The slab's value in RPA+rSE, plus CCSD(T)'s less RPA+rSE's on the slab's atoms that lie round the adsorbate, which are cut alike from the clean slab. With H on their 11 cut bonds they make the cluster H14O10Si6. CCSD(T) is MP2, extrapolated from triple- and quadruple-zeta sets with half of the counterpoise correction, plus its difference from MP2 in the smaller set, with frozen cores, frozen natural orbitals and a tolerance of 1 meV. The sets are correlation-consistent, with diffuse functions on Cl and O. The cluster's RPA is extrapolated like its MP2, and its functionals take the larger set.", "the functionals": "Plane-wave PAW DFT, with a dipole correction and Gaussian smearing of 0.01 eV, extrapolated to none. r²SCAN+rVV10 relaxed the slabs at a cutoff of 570 eV with the Γ point. rev-vdW-DF2, RPBE-D3, HSE06-D3 and ωB97M-V are self-consistent single points on those structures, at 510 eV (570 for ωB97M-V). D3 is the dftd3 library's, with zero damping for RPBE and Becke–Johnson damping for HSE06. The free adsorbate is in a box, at Γ. The DFT code's cutoffs are the middle of a smooth edge, and its single points have its search for lower electronic states. The slab's runs have no spin, and that with the adsorbate was tested for a magnetic state."}, "known_errors": {"beyond DFT": "This sort of face and adsorbate is unchecked against measurements. Against 14 measured energies of small molecules on hydroxylated silica, CCSD(T)-corrected erred by 0.43 eV (79%) on average, nearly all by binding too strongly, which missed our marks; r²SCAN+rVV10 erred by 0.51 eV (95%) in the same cases. All but one set a powder against the best site of one patch of glass, which is a hollow or a strained Si. In tests of convergence alone, a finer mesh or a higher response cutoff moved the RPA by 0.01 eV (1%) on average. A larger cluster moved the corrected value by 0.01 eV (1%). It also keeps the difference between RPA+rSE in plane waves and in Gaussians, which was 0.02 eV (2%) on average and 0.09 eV at most.", "the functionals": "Against 14 measured energies of small molecules on hydroxylated silica, r²SCAN+rVV10 failed our check. It missed them by 0.51 eV on average (95% of their mean), mostly binding too strongly, and changes between like cases by 0.30 eV (326%). The other methods' errors in the energies were 83% in rev-vdW-DF2, 78% in RPBE-D3, 101% in HSE06-D3 and 93% in ωB97M-V. All but one of those cases set a powder against the best site of a small patch of glass, which has deep hollows and strained Si. They leave out additions across a Si–O bond, by a rule made after the first results. On quartz, the one crystal, r²SCAN+rVV10's error was 5%. None of those adsorbates had Cl or Si. In 76 adsorptions of molecules on silicon and, less often, its oxide and nitride, mostly weak ones, the mean differences from our values corrected to CCSD(T) were 8% (0.05 eV) for r²SCAN+rVV10, 10% for rev-vdW-DF2, 12% for ωB97M-V, 15% for RPBE-D3 and 17% for HSE06-D3. In 70 random cases, two searches that were at least as thorough as this one differed by over 0.05 eV in five (by up to 1.2 eV, or about 50%), and in a sixth only one of them found a minimum with the molecule whole. So a lower structure is missed in a few per cent or more. In 25 cases, 1.3 to 2 times the area moved the energy by 0.02 eV on average (1%), and 0.19 at most. In 27 cases on nine crystalline faces, a slab half as thick again moved it by 0.01 eV on average (1%) and 0.08 at most, but on rutile TiO₂(110) the thickness moved it by up to 0.3 eV (12%)."}, "adsorption_energy_eV": {"CCSD(T)-corrected": -0.36, "RPA+rSE": -0.38, "RPA": -0.3, "r²SCAN+rVV10": -0.42, "rev-vdW-DF2": -0.35, "RPBE-D3": -0.36, "HSE06-D3": -0.49, "ωB97M-V": -0.45}, "agreement": "All the methods agree on the sign.", "by_how_much_each_binds_more_than_that_CCSD(T)_value_percent": {"RPA+rSE": 6, "RPA": -17, "r²SCAN+rVV10": 17, "rev-vdW-DF2": -3, "RPBE-D3": 0, "HSE06-D3": 36, "ωB97M-V": 25}, "parts_of_RPA+rSE_eV": {"without_correlation": 0.31, "RPA_correlation": -0.61, "single_excitations": -0.08}, "the_cluster": {"adsorption_energy_on_it_alone_eV": {"r²SCAN+rVV10": -0.32, "ωB97M-V": -0.33, "Hartree–Fock": 0.19, "MP2": -0.31, "RPA": -0.23, "RPA+rSE": -0.31, "CCSD(T)": -0.29}, "the_slab's_CCSD(T)_value_with_r²SCAN+rVV10_in_place_of_RPA+rSE_eV": -0.38, "whole_counterpoise_correction_of_extrapolated_MP2_eV": 0.013, "largest_T1_diagnostic": 0.012, "structure": {"about": "In Å, with z along the outward normal. The cluster's last 11 H are its caps.", "adsorbate": ["Si 0.00 0.00 0.00", "Cl -1.52 0.01 -1.33", "Cl 0.12 1.81 0.90", "Cl -0.34 -1.43 1.39", "Cl 1.76 -0.39 -0.93"], "cluster": ["O 0.75 -1.35 -6.14", "Si 1.21 -1.12 -4.60", "Si -2.53 2.05 -4.60", "O 2.68 -1.72 -4.32", "O -1.05 1.45 -4.36", "O 1.32 0.45 -4.25", "Si 0.49 1.83 -4.12", "Si 4.23 -1.35 -4.11", "O -2.45 -2.04 -4.09", "Si -1.12 -2.90 -3.74", "Si -4.85 0.27 -3.75", "O 0.15 -1.91 -3.66", "O -3.58 1.27 -3.66", "O 0.71 2.49 -2.64", "O 4.48 -0.67 -2.64", "H 1.62 2.44 -2.30", "H 5.39 -0.71 -2.32", "O -1.46 -3.62 -2.32", "H -1.06 -4.48 -2.14", "H 0.86 -1.00 -7.03", "H -2.96 1.85 -6.01", "H -2.42 3.49 -4.26", "H 0.96 2.79 -5.14", "H 4.69 -0.39 -5.14", "H 4.99 -2.62 -4.23", "H -3.14 -2.05 -4.76", "H -0.92 -3.93 -4.79", "H -4.64 -0.75 -4.80", "H -6.07 1.06 -4.07", "H -5.17 -0.39 -2.46"]}}, "run_times": ["r²SCAN+rVV10 and ωB97M-V on capped clusters or the free adsorbate, in a quadruple-zeta basis, in the DFT code (35 atoms): 10 s on one H100.", "r²SCAN+rVV10 and ωB97M-V on capped clusters or the free adsorbate, in a quadruple-zeta basis, in the DFT code (5 atoms): 4 s on 16 vCPUs (AMD EPYC).", "MP2 on capped clusters or the adsorbate, in triple- and quadruple-zeta bases, in the DFT code (35 atoms): 91 s on one H200.", "MP2 on capped clusters or the adsorbate, in triple- and quadruple-zeta bases, in the DFT code (5 atoms): 5 s on 16 vCPUs (AMD EPYC).", "the RPA on PBEsol's orbitals, for capped clusters or the adsorbate, in triple- and quadruple-zeta bases, in the DFT code (35 atoms): 79 s on one H100.", "the RPA on PBEsol's orbitals, for capped clusters or the adsorbate, in triple- and quadruple-zeta bases, in the DFT code (5 atoms): 8 s on 16 vCPUs (AMD EPYC).", "CCSD(T) on capped clusters or the free adsorbate, in a triple-zeta basis, in the DFT code (35 atoms): 24 s on one H200.", "CCSD(T) on capped clusters or the free adsorbate, in a triple-zeta basis, in the DFT code (5 atoms): 9 s on 16 vCPUs (AMD EPYC).", "the RPA on PBEsol's orbitals, in the DFT code, 2 runs (112 to 117 atoms): 83 s each on one H200.", "the RPA on PBEsol's orbitals, for the free adsorbate, in the DFT code (5 atoms): 21 s on one H100."]}